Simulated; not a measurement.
{"formula": "C15H15F3O", "space_group": "P2_1", "property": "effective masses", "method": {"name": "r²SCAN+rVV10 without spin–orbit coupling or phonons, as the bare bands' conductivity masses, averaged over each edge's carriers at 300 K", "program": "The DFT code and BoltzTraP2 26.3.1"}, "notes": ["A carrier's mass is the harmonic mean over directions.", "The distance to the next band is the least at one k-point, among the states within 0.1 eV of the edge.", "Values are capped at 50 mₑ. A heavier mass is only rough, and the interpolation's noise can make it far too light.", "Coordinates of k are in the reciprocal axes of the conventional cell.", "The remaining notes are on the crystal's structure and ground state.", "In a crystal of molecules, the gap in r²SCAN+rVV10 was typically 35 to 45% narrower than by G₀W₀ in our tests."], "structure": {"cell": {"a": 10.395, "b": 5.326, "c": 12.248, "beta": 113.19}, "sites": [["C", "2a", 0.0057, -0.0013, 0.2225], ["C", "2a", 0.0059, 0.3414, 0.3508], ["C", "2a", 0.0503, 0.7235, 0.7586], ["C", "2a", 0.1191, 0.8868, 0.3107], ["C", "2a", 0.1223, 0.2356, 0.442], ["C", "2a", 0.1486, 0.6103, 0.9617], ["C", "2a", 0.176, 0.0096, 0.4201], ["C", "2a", 0.1714, 0.7926, 0.8718], ["C", "2a", 0.1891, 0.3648, 0.5598], ["C", "2a", 0.2376, 0.3115, 0.1361], ["C", "2a", 0.2753, 0.5, 0.06], ["C", "2a", 0.3099, 0.765, 0.8591], ["C", "2a", 0.3677, 0.2293, 0.2441], ["C", "2a", 0.4245, 0.4328, 0.3282], ["C", "2a", 0.4665, 0.6063, 0.3963], ["H", "2a", 0.0386, 1.0152, 0.6339], ["H", "2a", 0.0835, 0.709, 0], ["H", "2a", 0.1116, 0.4164, 0.5956], ["H", "2a", 0.1639, 0.7132, 0.2959], ["H", "2a", 0.1669, 0.9881, 0.8974], ["H", "2a", 0.1607, 0.3911, 0.167], ["H", "2a", 0.1891, 0.1448, 0.0839], ["H", "2a", 0.24, 0.5396, 0.5517], ["H", "2a", 0.2668, 0.929, 0.4903], ["H", "2a", 0.2683, 0.2466, 0.6243], ["H", "2a", 0.3349, 0.6546, 0.1162], ["H", "2a", 0.3438, 0.4098, 0.0234], ["H", "2a", 0.3407, 0.0727, 0.2888], ["H", "2a", 0.4481, 0.1597, 0.2147], ["H", "2a", 0.5056, 0.7559, 0.4589], ["O", "2a", 0.0617, 0.4065, 0.8899], ["F", "2a", 0.3153, 0.9138, 0.772], ["F", "2a", 0.3343, 0.5287, 0.8327], ["F", "2a", 0.4187, 0.8322, 0.9594]], "relaxed_in": "r²SCAN+rVV10", "starting_structure": "a measured one from the Crystallography Open Database"}, "values": {"electron_mass_mₑ": 3.0, "electron_masses_by_direction_mₑ": {"along b": 1.0, "at 2° from [101]": "over 50", "at 8° from [10−1]": "over 50"}, "electron_density_of_states_mass_mₑ": 8.8, "effective_density_of_conduction_states_at_300_K_per_cm3": 6.5e+20, "conduction_bottom_at": "near k = (0.46, 0.46, −0.44)", "distance_to_the_next_conduction_band_eV": 0.0, "hole_mass_mₑ": 16, "hole_masses_by_direction_mₑ": {"along c": 9.3, "along b": 12, "normal to the bc plane": "over 50"}, "hole_density_of_states_mass_mₑ": 17, "effective_density_of_valence_states_at_300_K_per_cm3": 1.8e+21, "valence_top_at": "zone-boundary point k = (0.5, 0, −0.5)", "distance_to_the_next_valence_band_eV": 0.0}, "ground_state": {"method": "r²SCAN+rVV10", "program": "dft", "energy_above_hull_meV_per_atom": 232, "magnetic_order": "none"}, "notes_on_the_results": {"notes": ["Electrons, whose edge lies at a point near k = (0.46, 0.46, −0.44): 1.02 mₑ along b, 62 at 2° from [101] and over 390 at 8° from [10−1], with a harmonic mean of 3.02. Their density-of-states mass, with all bands and valleys, is 8.77 mₑ. At the edge's own wavevector, the next band lies 0.05 eV higher. Among the states within 0.1 eV of the edge, that vertical distance falls to zero.", "The valence band comes within 0.02 eV of its top at a point near k = (0.46, 0.46, −0.44) too.", "Holes, whose edge lies at the zone-boundary point k = (0.5, 0, −0.5): 9.33 mₑ along c, 12.0 along b and 990 normal to the bc plane, with a harmonic mean of 15.7. Their band comes within 0.02 eV of that edge at a point near k = (0.46, 0.46, −0.44), where the gap counts as direct. Their density-of-states mass, with all bands and valleys, is 17.2 mₑ. At the edge's own wavevector, the next band lies 0.20 eV lower. Among the states within 0.1 eV of the edge, that vertical distance falls to zero.", "The remaining notes are on the crystal's structure and ground state.", "Its volume ends 8% smaller than in the measured structure from which it began. The calculation leaves out thermal and zero-point expansion."], "on_the_method": {"known_error": "We have no test on crystals of molecules or on bands as narrow as its electrons' and holes', whose masses depend strongly on the functional, and whose real carriers often hop as small polarons."}}, "run_times": {"this_property": ["r²SCAN+rVV10 single point with band energies, 7 runs (68 atoms, 18 k-points): from 11 s (bands at 1 k-point) to 3.8 min (bands at 320 k-points) on 16 vCPUs, summing to 12 min.", "BoltzTraP2, band interpolation and Boltzmann transport (68 atoms, 4 bands, 709 irreducible k-points): 18 s on 4 vCPUs (AMD EPYC).", "Together these used 3.2 vCPU-hours."]}}